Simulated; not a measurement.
{"formula": "Ba2FeSnO6", "space_group": "P4/mmm", "property": "magnetic moments under pressure", "method": {"name": "r²SCAN+U (U = 2.5 eV on Fe), from cells of slightly less and more volume with the shape and atoms relaxed, at 0 K", "program": "dft", "known_error": "In our tests of r²SCAN on three strongly magnetic metals, the net moment's fall with pressure was within 12% of the measured one in two of them, but three times too small in YFe₂, and in 29 crystals whose d ln m/d ln V was 1 or more, another meta-GGA found no magnetic order in half, and typically differed by a factor of two in the rest."}, "notes": ["The values leave out spin–orbit coupling.", "The remaining notes are on the crystal's structure and ground state.", "r²SCAN+U can choose the wrong magnetic order, or give one to a crystal that really has none."], "caution": "The crystal's structure or ground state is in some doubt; see the notes after the results.", "structure": {"cell": {"a": 4.067, "c": 8.042}, "sites": [["Ba", "2g", 0, 0, 0.2382], ["Fe", "1c", 0.5, 0.5, 0], ["Sn", "1d", 0.5, 0.5, 0.5], ["O", "2e", 0, 0.5, 0.5], ["O", "2f", 0, 0.5, 0], ["O", "2h", 0.5, 0.5, 0.2389]], "relaxed_in": "r²SCAN+U (U = 2.5 eV on Fe)", "starting_structure": "a calculated one, made by putting other elements into a structure from the Materials Project or the Crystallography Open Database and relaxing it with the learned potential PET-OMat"}, "values": {"log_moment_slope_with_log_volume": 0.34, "hydrostatic_bulk_modulus_GPa": 153}, "ground_state": {"method": "r²SCAN+U", "program": "dft", "energy_above_hull_meV_per_atom": 41, "magnetic_order": "ferromagnetic", "kind_of_order_is_decided_in_this_method": false}, "notes_on_the_results": {"notes": ["With 2% less and more volume (steps of 0.02 in ln V), and the shape and atoms relaxed, in the same magnetic order, the pressure changes by +3.20 and −2.91 GPa, which is a bulk modulus of 153 GPa. Each 1% of volume changes a by 0.33% and c by 0.34%.", "The integral of the spin density's size, which is 0.44 μB per atom, changes by −0.67% when squeezed and by +0.67% when stretched, so d ln m/d ln V is 0.34. The net moment doesn't change.", "The remaining notes are on the crystal's structure and ground state.", "The magnetic order is undecided, since the lowest states are too close to rank with confidence.", "The Fe ions lie on a symmetry axis and, by a rough count from the net moment, may have their d level partly filled, and no run started from a Jahn–Teller distortion that alternates from ion to ion. So r²SCAN+U could have missed a gap that needs such a distortion, or an order of the orbitals or charges.", "The crystal comes out as a metal with its U, which suits insulators: a U favours moments, and an order of charges or orbitals that would open a gap can be missed."]}, "run_times": {"this_property": ["r²SCAN+U relaxation in a fixed cell, 5 runs (10 atoms, 648 k-points, spin-polarised): from 15 s (1 step) to 32 s (3 steps) on 16 vCPUs (Intel Xeon), summing to 1.8 min."]}}